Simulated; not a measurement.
{"reaction": "[Zr(C₃H₃O₄)(OH)(H₂O)₄]²⁺ ⇌ [Zr(C₃H₂O₄)(OH)(H₂O)₄]⁺ + H⁺", "what": "Loss of a proton from Zr(IV) with 1 × malonate, at a net charge of +2", "ligand": {"name": "malonate", "as_a_neutral_molecule": "C₃H₄O₄", "SMILES_without_its_movable_protons,_and_with_its_donors_numbered": "[O-:1]C(=[O:2])CC([O-:3])=[O:4]"}, "about": "An equilibrium in water at 25 °C and infinite dilution, of the sort that decides what wet etches, cleans and polishes dissolve and keep in solution. A complex here has one central atom, and is given in its lowest form found, with whatever number of bound waters that has. Ions and ligands are crossed to fill series, so many of these species would really precipitate, polymerise or react further, or form too slowly to be seen, and none of that is considered.", "series": ["Loss of a proton from M(IV) with 1 × malonate, at a net charge of +2", "Loss of a proton from Zr(IV) with 1 × L, at a net charge of +2", "Loss of a proton from Zr(IV) with n × malonate, at a net charge of +2", "Loss of a proton from Zr(IV) with 1 × malonate, at a net charge of q"], "method": {"solvent": "There are two models of the water, both inside a continuum. The fuller one gives each solute 12 explicit outer waters, beyond any that are bound to its centre. The other has no outer waters. The continuum has no hydrogen bonds, and hydrates small or highly charged ions too weakly, so without outer waters a reaction that neutralises charge is often too favourable by many powers of ten.", "structures": "The learned potential OrbMol-v2, with a cheap continuum and corrections from DFT, searched the number of bound waters, the donors, the protons' places, the shape and the conformation. The lowest forms were then relaxed in B3LYP-D4 by PySCF, in C-PCM water with SMD's radii, with def2-SVP on H to F, def2-TZVP on heavier atoms (less the main groups' f functions), and diffuse functions on N, chalcogens and halogens. They were ranked by their free energy in ωB97M-V, the main method, less 8 kJ/mol for each bound water, which is our estimate of its gain from outer waters. The lowest was given outer waters, as were any close second and any likely form with one or two more bound waters, which may last only among outer ones. The lowest of those was then taken, by that method and the potential's vibrations, or by DFT's own where those were in doubt. It's used in every method. The model with no outer waters uses the form from which that cluster was begun, which needn't be its own lowest. Except under its clusters, a species is described below as it is with no outer waters.", "outer_waters": "The learned potential searched about 250 arrangements of the outer waters on that form, and B3LYP-D4 relaxed the whole of the likeliest cluster in which the solute keeps its protons and ligands. Its vibrations are from one-sided differences of DFT's forces, less the potential's estimate of their anharmonic error. A solute X has the chemical potential of X(H₂O)₁₂, less that of (H₂O)₁₂ at a twelfth of the liquid's concentration. One minimum so stands for the liquid's many arrangements. Bound waters may come off as it relaxes, which leaves more than 12 outer ones, and those further ones are subtracted at water's own chemical potential. The solute's conformation isn't searched again among the waters, so it may keep an inner hydrogen bond that they would really open. A free ligand, or an ion with only water's ligands, usually has the mean of two or three independent searches. Any CCSD(T) value with outer waters is ωB97M-V's, plus what CCSD(T) changes in the reaction without them, in which each proton is for this counted as H₃O⁺ less H₂O. There is none if a species has another form among the waters.", "free_energies": "All methods share the terms for nuclear motion: a rigid rotor with B3LYP-D4's unscaled harmonic vibrations, from differences of its forces, with Grimme's free-rotor entropy for modes under about 100 cm⁻¹. Small imaginary wavenumbers, which waters' nearly free turns often give, count as real. The terms include the spin's multiplicity and the symmetry number, which for a complex and its clusters is that of its donors on the nearest ideal polyhedron, halved if it's chiral and its ligand isn't. A linear complex has the whole molecule's, if that is larger. Other forms, conformers and orbital degeneracy aren't counted. Solutes are at 1 mol/L, and water is the pure liquid.", "stand_ins": "So it searched again, with a closed-shell element standing in for the centre, for the outer waters of [Zr(C₃H₃O₄)(OH)(H₂O)₄]²⁺, and for the outer waters of [Zr(C₃H₂O₄)(OH)(H₂O)₄]⁺. DFT relaxed both results with the real element, and the second was taken if it was clearly lower or a new form.", "energies": "Final energies are single points by PySCF, in the def2-TZVPD basis with density fitting, in SMD's continuum of water at 25 °C, with SMD18's radii for Br and I and at least 2 Å for each metal. Elements past Kr have def2's scalar-relativistic core potentials, and there is no other relativity, no spin–orbit coupling and no counterpoise correction. The second continuum is C-PCM, with 1.2 times the van der Waals radii (1.32 Å for H, and at least 2.4 Å for metals) and no surface tensions. The values in a vacuum are on the same structures. There most ions with two or more negative charges don't bind their last electrons, which only the basis holds in. CCSD(T) is a composite estimate of its basis limit in a vacuum, with ωB97M-V's solvation energy added: Hartree–Fock in quadruple zeta, MP2's correlation extrapolated from triple and quadruple zeta (both by PySCF), and Psi4's DLPNO-CCSD(T) less its local MP2 in triple zeta, with its normal cut-offs, but for a tight one on pairs and looser ones on triples. The bases are jun-cc-pV(n+d)Z for H, B to F and Al to Cl, cc-pwCVnZ for the d block, and aug-cc-pwCVnZ less its highest diffuse shell for the heavier p block, with core potentials from Cu on. The d block's outer cores and the heavier p block's d shells are correlated, and other cores are frozen. On 14 small reactions of ours, the local approximation was 0.014 eV (0.6% of their mean size) from canonical CCSD(T) on average, and at most 0.04 eV (3%), and bound every complex a little too weakly. ", "water": "With outer waters, a water molecule's chemical potential is the step from (H₂O)₁₂ to (H₂O)₁₃, by the means of about 16 searches of each. Without them, it's that of one molecule in the continuum, at 55.34 mol/L.", "protons": "With outer waters, the proton's chemical potential is calculated, as the step from (H₂O)₁₂ to H⁺(H₂O)₁₂. Without them it isn't calculated: its hydration free energy is −1112.5 kJ/mol, which Tissandier and colleagues derived from measurements (as given by Kelly, Cramer and Truhlar, J. Phys. Chem. B 111, 408).", "properties": "Charges, spins and Wiberg's bond orders are of ωB97M-V's orbitals in SMD, in intrinsic atomic orbitals that are built on the free atoms' Hartree–Fock orbitals. The frontier levels are that calculation's too, where the lowest empty one is often a diffuse state, and the dipole is about the centre of mass.", "tests": "Of 464 species that were searched again with twice the starts, 13 came out over 14 kJ/mol lower with outer waters, which is 2.5 powers of ten in a constant, and 13 as much higher. The largest fall was 25 kJ/mol. Of 925 searches of outer waters on ions that had several, 1 ended over 25 kJ/mol above their middle one, or the lower of two. Such a stray is left out, but wouldn't be noticed in a complex with a ligand, which nearly always has only one. In 189 reactions with no outer waters, ωB97M-V/def2-QZVPPD was 2.9 kJ/mol from the main method on average (4.2% of their free energies' mean size). In 189 reactions with no outer waters, ωB97M-V by Psi4 was 0.9 kJ/mol from the main method on average (1.3% of their free energies' mean size).", "runs": "The runs below include those on rival forms, whose warnings needn't apply to the forms that are used."}, "results": [{"model": "with 12 outer waters", "equation": "[Zr(C₃H₃O₄)(OH)(H₂O)₄]²⁺ ⇌ [Zr(C₃H₂O₄)(OH)(H₂O)₄]⁺ + H⁺", "known_error": "Against 183 pKa values of complexes and oxoacids that were measured, or follow from measured constants, ωB97M-V's values with 12 outer waters were 1.6 powers of ten off on average (26% of their mean size), with a mean error of −0.3. The other methods' average misses were: PBE0-D3(BJ) 2.2, r²SCAN-D4 2.6, CCSD(T) 2.1 (on 81). Between like-charged cases that differ only in the ion or the ligand, the 1548 changes were off by 55% of their measured mean size, and 90% of the 1221 of a power of ten or more had the right sign. Within one oxidation state, the 563 changes were off by 80% of their measured mean size, and 85% of the 362 of a power of ten or more had the right sign. The check of ωB97M-V, whose marks were 2 powers of ten, 50% and 85%, was missed. For the 27 with this case's charges, the mean error was −0.4, with a standard deviation of 1.6. For the 2 with this ion, the mean error was −2.1. Too few have this ligand to give an error for those.", "scatter": "Independent searches of one solute's outer waters scatter by about 6 kJ/mol, which here is a standard deviation of about 1.4 in the value.", "pKa": {"ωB97M-V": -0.8, "PBE0-D3(BJ)": -1.2, "r²SCAN-D4": -1.9, "CCSD(T)": -1.5}, "agreement": "The 4 methods agree in sign, and span 1.1. They share the structures and the model of the water, whose errors aren't in that spread."}, {"model": "with no outer waters", "equation": "[Zr(C₃H₃O₄)(OH)(H₂O)₄]²⁺ ⇌ [Zr(C₃H₂O₄)(OH)(H₂O)₄]⁺ + H⁺", "known_error": "Against 184 pKa values of complexes and oxoacids that were measured, or follow from measured constants, ωB97M-V's values with no outer waters were 3.7 powers of ten off on average (61% of their mean size), with a mean error of −1.6. The other methods' average misses were: PBE0-D3(BJ) 3.7, r²SCAN-D4 3.6, LC-ωPBE-D3(BJ) 3.8, CCSD(T) 4.3 (on 98). Between like-charged cases that differ only in the ion or the ligand, the 1583 changes were off by 91% of their measured mean size, and 87% of the 1256 of a power of ten or more had the right sign. Within one oxidation state, the 564 changes were off by 118% of their measured mean size, and 85% of the 363 of a power of ten or more had the right sign. The check of ωB97M-V, whose marks were 2 powers of ten, 50% and 85%, was missed. For the 27 with this case's charges, the mean error was −3.1, with a standard deviation of 2.6. For the 2 with this ion, the mean error was −3.8. Too few have this ligand to give an error for those.", "pKa": {"ωB97M-V": -6.0, "PBE0-D3(BJ)": -3.8, "r²SCAN-D4": -4.8, "LC-ωPBE-D3(BJ)": -3.3, "CCSD(T)": -5.0}, "agreement": "The 5 methods agree in sign, and span 2.7, or 45% of ωB97M-V's value. They share the structures and the model of the water, whose errors aren't in that spread.", "in_another_continuum": {"ωB97M-V in C-PCM": -8.7}}], "free_energy's_parts_kJ_per_mol": {"ωB97M-V energy in a vacuum": 655.7, "ωB97M-V SMD solvation": 470.2, "the protons' cited hydration": -1112.5, "B3LYP-D4 nuclear motion, with spin and symmetry": -47.4, "total with no outer waters": -34.0, "ωB97M-V change to the model with outer waters": 29.2, "total with 12 outer waters": -4.8}, "species": [{"species": "[Zr(C₃H₃O₄)(OH)(H₂O)₄]²⁺", "spin": "singlet", "coordination_number": 7, "shape": "pentagonal bipyramidal", "opposite_each_other": ["H₂O and OH"], "bonds_to_the_centre": [{"donor": "carboxyl O of C₃H₃O₄", "B3LYP-D4_lengths_Å": [2.094, 2.229], "ωB97M-V_bond_orders": [0.59, 0.39]}, {"donor": "OH", "B3LYP-D4_lengths_Å": [1.904], "ωB97M-V_bond_orders": [1.15]}, {"donor": "H₂O", "B3LYP-D4_lengths_Å": [2.249, 2.259, 2.263, 2.289], "ωB97M-V_bond_orders": [0.38, 0.34, 0.37, 0.34]}], "ωB97M-V_charges_e": {"Zr": 1.78, "C₃H₃O₄": -0.36, "OH": -0.29, "H₂O, on average": 0.22}, "the_ligands'_movable_protons_are_on": {"carboxyl O": 1}, "most_positive_proton": {"on": "O", "ωB97M-V_charge_e": 0.451, "B3LYP-D4_bond_length_Å": 0.971}, "ωB97M-V_levels_eV": {"highest filled": -10.788, "lowest empty": 0.357}, "ωB97M-V_dipole_D": 21.74, "ωB97M-V_SMD_solvation_energy_kJ_per_mol": -978.3, "CCSD_T1_diagnostic": 0.0166, "B3LYP-D4_zero_point_energy_kJ_per_mol": 463.1, "symmetry_number": 1, "searched": {"relaxations by the learned potential": 440, "constitutions ranked by DFT": 64, "forms that DFT began to relax": 12}, "other_forms": [{"form": "[Zr(C₃H₃O₄)(OH)(H₂O)₅]²⁺", "spin": "singlet", "shape": "dodecahedral", "donors": {"carboxyl O of C₃H₃O₄": 2, "H₂O": 5, "OH": 1}, "the_ligands'_movable_protons_are_on": {"carboxyl O": 1}, "free_energy_above_it_with_no_outer_waters_kJ_per_mol": {"ωB97M-V": 4.4, "PBE0-D3(BJ)": 10.5, "r²SCAN-D4": 2.1, "LC-ωPBE-D3(BJ)": 10.9}}, {"form": "[Zr(C₃H₃O₄)(OH)(H₂O)₅]²⁺", "spin": "singlet", "shape": "capped octahedral", "donors": {"carboxyl O of C₃H₃O₄": 1, "OH": 1, "H₂O": 5}, "the_ligands'_movable_protons_are_on": {"carboxyl O": 1}, "free_energy_above_it_with_no_outer_waters_kJ_per_mol": {"ωB97M-V": 12.5, "PBE0-D3(BJ)": 10.7, "r²SCAN-D4": 7.8, "LC-ωPBE-D3(BJ)": 15.2}}], "B3LYP-D4_harmonic_wavenumbers_cm⁻¹": "36i 31 38 73 79 85 94 111 127 137 156 158 172 182 184 187 203 211 248 261 265 281 306 313 323 340 343 368 377 406 413 436 498 515 587 591 602 622 671 681 685 774 951 963 981 1178 1213 1290 1336 1366 1473 1536 1554 1565 1568 1666 1684 3039 3168 3654 3729 3732 3738 3741 3805 3811 3825 3827 3864", "B3LYP-D4_atoms_Å": "Zr 0.000 0.000 0.000; O 0.813 0.092 -1.928; C 0.986 0.914 -2.917; O 1.565 0.604 -3.952; C 0.473 2.339 -2.735; C -0.769 2.461 -1.914; O -1.029 1.740 -0.939; O -1.580 3.416 -2.276; H 1.258 2.888 -2.180; H 0.345 2.835 -3.704; O -1.494 -1.145 -0.291; O -1.014 1.273 1.572; O 0.320 -1.024 2.022; O 1.563 -1.606 -0.180; O 1.715 1.335 0.616; H -2.352 3.468 -1.676; H -2.255 -1.736 -0.294; H -0.704 1.305 2.492; H -1.308 2.168 1.332; H 1.000 -0.675 2.624; H -0.467 -1.201 2.566; H 2.209 -1.569 -0.905; H 1.972 -2.057 0.577; H 2.628 1.217 0.307; H 1.745 1.870 1.426", "forms_compared_with_outer_waters": {"about": "Each is from its own search, and as DFT left it. Their free energies are by ωB97M-V and B3LYP-D4's vibrations, since the learned potential's were in doubt here.", "forms": [{"form": "[Zr(C₃H₃O₄)(OH)(H₂O)₄]²⁺", "spin": "singlet", "shape": "pentagonal bipyramidal", "donors": {"carboxyl O of C₃H₃O₄": 2, "OH": 1, "H₂O": 4}, "the_ligands'_movable_protons_are_on": {"carboxyl O": 1}, "free_energy_kJ_per_mol": 0}, {"form": "[Zr(C₃H₃O₄)(OH)(H₂O)₅]²⁺", "spin": "singlet", "shape": "dodecahedral", "donors": {"carboxyl O of C₃H₃O₄": 2, "H₂O": 5, "OH": 1}, "the_ligands'_movable_protons_are_on": {"carboxyl O": 1}, "free_energy_kJ_per_mol": 11}]}, "its_clusters_with_outer_waters": [{"hydrogen_bonds_given_to_the_outer_waters": 10, "hydrogen_bonds_taken_from_them": 3, "ωB97M-V_charge_on_them_e": 0.72, "B3LYP-D4_bonds_to_the_centre_Å": {"carboxyl O of C₃H₃O₄": [2.113, 2.231], "OH": [1.983], "H₂O": [2.204, 2.222, 2.265, 2.268]}, "ωB97M-V_chemical_potential_less_that_with_no_outer_waters_kJ_per_mol": -58.9}], "the_first_cluster's_B3LYP-D4_atoms_Å": "Zr 0.000 0.000 0.000; O 1.361 0.330 -1.583; C 1.877 1.308 -2.243; O 2.988 1.224 -2.777; C 1.080 2.602 -2.325; C -0.395 2.432 -2.095; O -0.848 1.661 -1.224; O -1.175 3.145 -2.833; H 1.453 3.248 -1.508; H 1.275 3.120 -3.271; O -1.553 -1.068 -0.616; O -1.358 1.242 1.326; O 0.033 -1.007 1.961; O 1.290 -1.788 -0.271; O 1.534 1.264 1.087; H -2.191 2.944 -2.642; H -1.604 -2.060 -0.709; H -0.948 1.468 2.201; H -2.218 0.785 1.492; H 0.884 -1.336 2.374; H -0.749 -1.416 2.414; H 2.165 -1.659 -0.710; H 1.337 -2.596 0.311; H 2.431 0.832 1.165; H 1.255 1.535 1.998; O -1.728 -3.732 -0.824; H -1.002 -4.076 -1.367; H -1.541 -4.057 0.090; O -3.606 2.582 -2.478; H -3.946 2.919 -1.634; H -3.602 1.587 -2.392; O 3.796 -1.144 -1.290; H 3.643 -0.407 -1.923; H 4.504 -1.688 -1.665; O 0.176 4.390 4.430; H 0.820 4.535 5.141; H -0.680 4.615 4.829; O 2.349 -1.865 2.905; H 2.272 -2.720 2.433; H 2.958 -1.320 2.358; O 1.449 -3.953 1.289; H 0.520 -4.205 1.520; H 1.847 -4.737 0.880; O 3.804 -0.130 1.249; H 4.643 0.286 1.500; H 3.939 -0.497 0.340; O -3.421 -0.092 -2.400; H -4.231 -0.585 -2.198; H -2.747 -0.427 -1.759; O 0.239 1.880 3.390; H 0.218 2.779 3.806; H 0.324 1.245 4.118; O -3.463 -0.494 1.301; H -2.974 -0.775 0.492; H -4.386 -0.357 1.037; O -2.157 -2.149 2.998; H -2.371 -2.055 3.938; H -2.818 -1.609 2.500; O -1.195 -4.401 1.789; H -1.540 -5.225 2.167; H -1.606 -3.665 2.305"}, {"species": "[Zr(C₃H₂O₄)(OH)(H₂O)₄]⁺", "spin": "singlet", "coordination_number": 7, "shape": "distorted pentagonal bipyramidal", "opposite_each_other": ["H₂O and OH"], "bonds_to_the_centre": [{"donor": "carboxyl O of C₃H₂O₄", "B3LYP-D4_lengths_Å": [2.105, 2.108], "ωB97M-V_bond_orders": [0.57, 0.57]}, {"donor": "OH", "B3LYP-D4_lengths_Å": [1.926], "ωB97M-V_bond_orders": [1.08]}, {"donor": "H₂O", "B3LYP-D4_lengths_Å": [2.271, 2.274, 2.3, 2.334], "ωB97M-V_bond_orders": [0.35, 0.33, 0.33, 0.31]}], "ωB97M-V_charges_e": {"Zr": 1.77, "C₃H₂O₄": -1.23, "H₂O, on average": 0.2, "OH": -0.33}, "most_positive_proton": {"on": "O", "ωB97M-V_charge_e": 0.448, "B3LYP-D4_bond_length_Å": 0.972}, "ωB97M-V_levels_eV": {"highest filled": -10.228, "lowest empty": 0.439}, "ωB97M-V_dipole_D": 27.54, "ωB97M-V_SMD_solvation_energy_kJ_per_mol": -508.1, "CCSD_T1_diagnostic": 0.0169, "B3LYP-D4_zero_point_energy_kJ_per_mol": 431.9, "symmetry_number": 1, "searched": {"relaxations by the learned potential": 220, "constitutions ranked by DFT": 32, "forms that DFT began to relax": 9}, "other_forms": [{"form": "[Zr(C₃H₂O₄)(OH)(H₂O)₅]⁺", "spin": "singlet", "shape": "dodecahedral", "donors": {"carboxyl O of C₃H₂O₄": 2, "H₂O": 5, "OH": 1}, "free_energy_above_it_with_no_outer_waters_kJ_per_mol": {"ωB97M-V": 17.0, "PBE0-D3(BJ)": 22.3, "r²SCAN-D4": 14.0, "LC-ωPBE-D3(BJ)": 23.0}}, {"form": "[Zr(C₃H₂O₄)(OH)(H₂O)₃]⁺", "spin": "singlet", "shape": "octahedral", "donors": {"carboxyl O of C₃H₂O₄": 2, "OH": 1, "H₂O": 3}, "free_energy_above_it_with_no_outer_waters_kJ_per_mol": {"ωB97M-V": 11.2, "PBE0-D3(BJ)": 5.3, "r²SCAN-D4": 11.2, "LC-ωPBE-D3(BJ)": 5.6}}], "B3LYP-D4_harmonic_wavenumbers_cm⁻¹": "24 41 63 80 88 89 105 130 133 144 160 172 180 194 209 225 233 244 258 272 275 280 288 309 315 341 352 367 384 406 422 455 520 560 574 590 619 648 655 715 802 966 972 984 1168 1292 1303 1382 1389 1527 1559 1562 1566 1648 1677 3045 3165 3733 3737 3739 3741 3814 3816 3819 3824 3860", "B3LYP-D4_atoms_Å": "Zr 0.000 0.000 0.000; O 0.980 1.612 0.932; C 1.779 1.797 1.943; O 2.298 2.889 2.177; C 2.023 0.610 2.859; C 2.241 -0.720 2.155; O 1.465 -0.989 1.148; O 3.098 -1.508 2.555; H 1.108 0.493 3.468; H 2.858 0.821 3.537; O -0.939 1.980 -0.696; O 0.922 -0.193 -1.680; O -1.514 0.218 1.683; O -0.655 -2.151 0.319; O -1.950 -0.470 -1.194; H -1.230 -2.585 -0.332; H -1.924 -0.274 -2.145; H 0.988 -0.209 -2.643; H -1.333 2.054 -1.581; H -2.261 -0.394 1.784; H -1.831 1.099 1.944; H -0.362 2.753 -0.572; H -2.777 -0.080 -0.862; H 0.017 -2.790 0.608", "forms_compared_with_outer_waters": {"about": "Each is from its own search, and as DFT left it. Their free energies are by ωB97M-V and the learned potential's vibrations, and are unsure by about 10 kJ/mol. ", "forms": [{"form": "[Zr(C₃H₂O₄)(OH)(H₂O)₄]⁺", "spin": "singlet", "shape": "capped trigonal prismatic", "donors": {"carboxyl O of C₃H₂O₄": 2, "H₂O": 4, "OH": 1}, "free_energy_kJ_per_mol": 0}, {"form": "[Zr(C₃H₂O₄)(OH)(H₂O)₅]⁺", "spin": "singlet", "shape": "dodecahedral", "donors": {"carboxyl O of C₃H₂O₄": 2, "H₂O": 5, "OH": 1}, "free_energy_kJ_per_mol": 9}]}, "its_clusters_with_outer_waters": [{"hydrogen_bonds_given_to_the_outer_waters": 8, "hydrogen_bonds_taken_from_them": 5, "ωB97M-V_charge_on_them_e": 0.4, "B3LYP-D4_bonds_to_the_centre_Å": {"carboxyl O of C₃H₂O₄": [2.11, 2.122], "OH": [2.011], "H₂O": [2.207, 2.216, 2.26, 2.315]}, "ωB97M-V_chemical_potential_less_that_with_no_outer_waters_kJ_per_mol": -36.8}], "the_first_cluster's_B3LYP-D4_atoms_Å": "Zr 0.000 0.000 0.000; O 0.463 1.456 1.455; C 1.533 1.839 2.071; O 1.801 3.039 2.224; C 2.421 0.755 2.647; C 2.616 -0.473 1.768; O 1.931 -0.558 0.681; O 3.418 -1.356 2.106; H 1.940 0.406 3.579; H 3.402 1.161 2.927; O -0.912 1.925 -0.756; O 1.017 0.054 -1.734; O -1.722 -0.132 1.375; O -0.074 -2.189 0.337; O -1.740 -0.669 -1.373; H -0.808 -2.764 0.007; H -1.566 -0.646 -2.359; H 0.620 0.262 -2.591; H -0.976 2.031 -1.750; H -2.457 -0.806 1.331; H -2.075 0.675 1.859; H -0.541 2.768 -0.378; H -2.557 -0.141 -1.224; H 0.772 -2.711 0.381; O 2.385 -2.278 -2.223; H 2.402 -2.769 -1.377; H 1.966 -1.411 -1.996; O -1.231 -0.651 -3.977; H -2.001 -0.887 -4.517; H -0.595 -1.414 -4.067; O -1.104 2.117 -3.404; H -1.931 2.540 -3.681; H -1.163 1.192 -3.730; O 0.020 4.187 0.395; H 0.440 4.892 -0.120; H 0.685 3.894 1.065; O -2.590 4.311 1.400; H -1.686 4.349 1.017; H -3.204 4.271 0.632; O -3.633 1.311 -0.704; H -3.978 1.026 0.156; H -2.740 1.669 -0.506; O 2.327 -3.408 0.427; H 2.464 -4.310 0.753; H 2.835 -2.815 1.028; O -3.686 -1.941 1.299; H -3.336 -2.601 0.659; H -3.755 -2.414 2.142; O 0.458 -2.761 -4.097; H -0.033 -3.571 -3.890; H 1.152 -2.689 -3.392; O -2.653 1.940 2.700; H -2.655 2.806 2.208; H -3.573 1.798 2.970; O -2.312 -3.284 -0.679; H -2.285 -2.464 -1.217; H -2.414 -4.024 -1.296; O -4.450 4.009 -0.667; H -4.281 3.053 -0.816; H -4.232 4.438 -1.508"}], "run_times": ["a search by a learned potential (OrbMol-v2, with a cheap continuum), with single points and forces by B3LYP-D4 in C-PCM water in PySCF, 3 runs (30 to 34 atoms): 849 to 1,139 s each on 16 vCPUs (AMD EPYC, Intel Xeon).", "relaxation of the likeliest forms by B3LYP-D4 in C-PCM water, in PySCF, 3 runs (30 to 31 atoms): 561 to 1,153 s each on 16 vCPUs (AMD EPYC, Intel Xeon).", "a search by a learned potential (OrbMol-v2, with a cheap continuum), with single points by B3LYP-D4 in C-PCM water in PySCF (3 atoms): 18 s on 8 vCPUs (AMD EPYC).", "relaxation of the likeliest forms by B3LYP-D4 in C-PCM water, in PySCF (3 atoms): 17 s on 4 vCPUs (AMD EPYC).", "vibrations by B3LYP-D4 in C-PCM water, in PySCF (3 atoms): 5 s on 4 vCPUs (AMD EPYC).", "def2-TZVPD single points in PySCF, in four functionals in SMD water, and in ωB97M-V also in C-PCM and a vacuum, 5 runs (3 to 25 atoms): 11 to 1,338 s each on 4 vCPUs (AMD EPYC, Intel Xeon).", "def2-TZVPD single points in PySCF, in four functionals in SMD water, and in ωB97M-V also in C-PCM and a vacuum, 6 runs (27 to 31 atoms): 730 to 989 s each on 8 vCPUs (AMD EPYC, Intel Xeon).", "vibrations by B3LYP-D4 in C-PCM water, in PySCF, 6 runs (21 to 28 atoms): 440 to 1,356 s each on 16 vCPUs (AMD EPYC, Intel Xeon).", "a search of outer waters by a learned potential (OrbMol-v2, with a cheap continuum), 4 runs (60 to 64 atoms): 744 to 1,898 s each on 32 vCPUs (AMD EPYC, Intel Xeon).", "relaxation with outer waters by B3LYP-D4 in C-PCM water, in PySCF, 8 runs (60 to 64 atoms): 813 to 1,137 s each on 32 vCPUs (AMD EPYC, Intel Xeon).", "a search of outer waters by a learned potential (OrbMol-v2, with a cheap continuum), with a closed-shell stand-in for the centre, 4 runs (60 to 64 atoms): 1,390 to 2,280 s each on 32 vCPUs (AMD EPYC, Intel Xeon).", "def2-TZVPD single points in PySCF, in three functionals in SMD water, 4 runs (60 to 64 atoms): 974 to 1,676 s each on 32 vCPUs (AMD EPYC, Intel Xeon).", "vibrations with outer waters by B3LYP-D4 in C-PCM water, in PySCF, 10 runs (60 to 64 atoms): 2,061 to 5,080 s each on 32 vCPUs (AMD EPYC, Intel Xeon)."]}